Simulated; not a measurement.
{"formula": "NdCu2Si2", "space_group": "I4/mmm", "property": "relaxed structure and formation energy", "method": {"name": "r²SCAN", "program": "our DFT code", "known_error": "On compounds of trivalent lanthanides with 4f in the core in our tests, it missed measured volumes by 1.5% and five formation enthalpies by 0.1 eV per atom on average. Its competing phases and elements may have used one too. Put on one zero, their energies agreed within 0.13 meV per atom in nine of ten, but about one magnetic run in fifty ended in another state."}, "notes": ["A learned potential took the relaxation's first steps, and DFT finished it. No distortion of lower symmetry was looked for, except any that an order of spins or orbitals brings, so the crystal may be unstable against one.", "The hull is built from a list of measured and predicted phases of these elements, in the same method. Most of those were relaxed by a learned potential and then loosely by DFT, which in a few left the potential's cell as it was.", "The states at the Fermi level are averaged over about 0.1 eV.", "The formation energy is relative to double hcp Nd, fcc Cu and diamond Si.", "Our list of phases has no other structure of this formula, so none was compared.", "Nd is calculated as trivalent, with its 4f electrons held in the core, so their moment and levels are left out. Its PAW file is pslibrary's, regenerated with an added f projector that was set by agreement with VASP.", "Holding 4f in the core leaves false steps in formation energy from one lanthanide to the next. The energy above the hull mostly cancels these steps. A frozen 4f shell overstates the lanthanides' contraction. In our r²SCAN tests against measured cells, insulators' volumes were typically 2% too large with Pr or Nd and 1 to 2% too small with Dy to Tm, against 0.5% too large with Y, La or Lu."], "structure": {"cell": {"a": 4.067, "c": 9.898}, "sites": [["Nd", "2a", 0, 0, 0], ["Cu", "4d", 0, 0.5, 0.25], ["Si", "4e", 0, 0, 0.3783]], "relaxed_in": "r²SCAN", "before_relaxation": {"source": "a calculated one from the Materials Project", "space_group": "I4/mmm", "cell": {"a": 4.069, "c": 9.866}, "sites": [["Nd", "2a", 0, 0, 0], ["Cu", "4d", 0, 0.5, 0.25], ["Si", "4e", 0, 0, 0.3783]]}}, "values": {"formation_energy_eV_per_atom": -0.629, "energy_above_hull_meV_per_atom": 0, "band_gap_eV": 0.0, "states_at_fermi_level_per_eV_per_atom": 0.24, "unenhanced_sommerfeld_coefficient_mJ_per_K2_per_mol_of_atoms": 0.56, "density_g_per_cm3": 6.65, "volume_Å3_per_atom": 16.37, "magnetic_order_without_4f_moments": "none", "dimensions_of_bonding": 3, "is_polar": false, "nearest_neighbours_Å": {"Cu–Si": 2.4, "Nd–Si": 3.12}, "neighbours": {"Nd": "8 Si at 3.12 Å and 8 Cu at 3.20 Å", "Cu": "4 Si at 2.40 Å, 4 Cu at 2.88 Å and 4 Nd at 3.20 Å", "Si": "4 Cu at 2.40 Å, 1 Si at 2.41 Å and 4 Nd at 3.12 Å"}, "lowest_mixture_of_other_formulas": [{"formula": "NdCuSi2", "space_group": "Cmcm", "share_of_atoms": 0.4, "formation_energy_eV_per_atom": -0.65, "structure_is_from": "Alexandria"}, {"formula": "Nd2Cu3Si3", "space_group": "Amm2", "share_of_atoms": 0.32, "formation_energy_eV_per_atom": -0.652, "structure_is_by_analogy": true}, {"formula": "NdCu9Si4", "space_group": "I4/mcm", "share_of_atoms": 0.28, "formation_energy_eV_per_atom": -0.296, "structure_is_by_analogy": true}], "energy_above_that_mixture_meV_per_atom": -77}, "notes_on_the_results": {"notes": ["The relaxed crystal is itself among the listed phases, one from the Materials Project, and the Materials Project or the COD lists a sample in its space group.", "No lower state came from starting with parallel spins."]}, "run_times": {"relaxation_and_ground_state": ["The learned potential PET-OMat, first guess at the structure, which DFT may not use (5 atoms): 11 s on 4 vCPUs (AMD EPYC).", "Our DFT code, r²SCAN single point, 5 runs (5 atoms): from 5 s (400 k-points, light settings) to 9 s (1,125 k-points) on 4 vCPUs (AMD EPYC), summing to 34 s.", "Our DFT code, r²SCAN relaxation, 2 runs (5 atoms): 8 s (512 k-points, 5 steps) and 12 s (1,125 k-points, 4 steps) on 4 vCPUs (AMD EPYC).", "Our DFT code, r²SCAN single point with band energies (5 atoms, 512 k-points, bands at 284 k-points): 13 s on 4 vCPUs (AMD EPYC).", "Together these used 5.2 vCPU-minutes."]}}